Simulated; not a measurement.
{"formula": "SrAgZn", "space_group": "Imm2", "property": "plasma frequency and Fermi velocity", "method": {"name": "r²SCAN", "program": "The DFT code and BoltzTraP2 26.3.1", "known_error": "In our tests on 28 metals, its plasma frequencies missed the measured ones by 13% in the median and were mostly too high, most of all in the magnets Fe and FeSn, at 1.7 and 2.6 times the measured."}, "notes": ["BoltzTraP2 interpolated the bands from 1541 irreducible k-points. The sums over the Fermi surface are at 300 K, without spin–orbit coupling. The plasma frequency is Drude's, unscreened. All electrons are taken to have one mean free path λ, which isn't calculated. Correlations that make electrons heavier are left out."], "structure": {"cell": {"a": 4.69, "b": 7.884, "c": 7.992}, "sites": [["Sr", "2a", 0, 0, 0], ["Sr", "2b", 0, 0.5, 0.0918], ["Ag", "4d", 0, 0.1989, 0.3838], ["Zn", "4d", 0, 0.3164, 0.7134]], "relaxed_in": "r²SCAN", "starting_structure": "a calculated one from the Open Quantum Materials Database"}, "values": {"plasma_frequency_eV": 4.32, "rms_fermi_velocity_1e5_m_per_s": 5.96, "resistivity_times_mean_free_path_1e-16_ohm_m2": 17.2, "lowest_plasma_frequency_eV": 2.97, "highest_plasma_frequency_eV": 5.42, "resistivity_times_mean_free_path_along_best_axis_1e-16_ohm_m2": 11.7, "resistivity_times_mean_free_path_along_worst_axis_1e-16_ohm_m2": 30.2}, "ground_state": {"method": "r²SCAN", "program": "dft", "energy_above_hull_meV_per_atom": 11, "magnetic_order": "none"}, "notes_on_the_results": {"notes": ["The plasma frequency is 5.42 eV along a, 4.22 along c and 2.97 along b, with a root mean square of 4.32. On their own k-mesh, these sums have 0.50 states per eV and atom at the Fermi level.", "The resistivity times λ is 11.7 × 10⁻¹⁶ Ω m² along a, 17.8 along c and 30.2 along b, with a harmonic mean of 17.2."]}, "run_times": {"this_property": ["r²SCAN single point with band energies (6 atoms, 320 k-points, bands at 89 k-points): 27 s on 4 vCPUs (AMD EPYC).", "r²SCAN single point with band energies, 6 runs (6 atoms, 320 k-points): from 15 s (bands at 219 k-points) to 43 s (bands at 1,541 k-points) on 16 vCPUs (AMD EPYC), summing to 2.5 min.", "BoltzTraP2, band interpolation and Boltzmann transport, 4 runs (6 atoms, 4 bands): from 7 s (89 irreducible k-points) to 15 s (1,541 irreducible k-points) on 4 vCPUs (AMD EPYC), summing to 39 s.", "Together these used 44 vCPU-minutes."]}}